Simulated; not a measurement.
{"formula": "BaTa2O6", "space_group": "P-31m", "property": "point defect", "of": {"defect": "N on O's site"}, "method": {"name": "r²SCAN supercell at one k-point, searched from several starting structures in PBEsol, relaxed in VASP, given its energies by single points in our DFT code, corrected for its size, and set against HSE06's band edges", "program": "VASP 6.6.1 for the supercells' structures, with our DFT code for their energies, our DFT code for the band edges and the permittivity, and pydefect 0.10.1 for the correction", "known_error": "Twenty-four acceptors' levels were 0.26 eV from measured ones on average, and mostly too deep; formation energies were 0.5 eV off for Schottky and Frenkel pairs, nearly all in halides, and a like calculation of neutral oxygen vacancies was 0.8 eV off. All those tests but the oxygen vacancies' had VASP's energies for the supercells, and not our DFT code's. The cells weren't relaxed again in our DFT code, which would usually change the energies only slightly. A capture's relaxation and emission peak are more sensitive to that."}, "notes": ["Charges from +3 to −1 were calculated, in a supercell of 72 atoms whose images lie 10.7 Å apart. There, at one mean-value k-point, away from Γ, VASP relaxed 16 defect structures with PBEsol, and then, with r²SCAN, the best at each charge that the defect held. A relaxation stops, often at its first step in the second functional, once it is predicted to gain under 4 meV more in the first or 8 meV in the second, and that gain is counted. One that runs out of steps may have up to 50 meV left. The size correction (after Kumagai and Oba) uses a static permittivity of 9.5 to 18.3 by axis.", "The remaining notes are on the crystal's structure and ground state.", "In a wide-gap oxide of Ti, V, Nb, Ta, Mo or W, the gap in r²SCAN is typically 0 to 15% below the measured edge of absorption, by our tests."], "caution": "Some of these results are doubtful; see the notes after them.", "values": {"host_band_gap_eV": 5.93, "stable_charges": null, "transition_levels": [{"charges": "+3/+2", "above_valence_band_eV": null, "below_conduction_band_eV": null}, {"charges": "+2/+1", "above_valence_band_eV": null, "below_conduction_band_eV": null}, {"charges": "+1/-1", "above_valence_band_eV": null, "below_conduction_band_eV": null}], "formation_energy_with_fermi_level_at_valence_band_top_eV": {"+3": null, "+2": null, "+1": null, "0": 2.78, "-1": 4.54}, "formation_energy_with_fermi_level_in_mid_gap_eV": 1.58, "growth_for_these_energies": {"favours_the_defect": "most", "chemical_potentials_from_elements_at_0_K_eV": {"N": -1.03, "O": -3.78}, "in_equilibrium_with": ["N₂ gas at 1000 K and 1 bar", "solid Ba₃Ta₅O₁₅ from the Materials Project", "solid TaON from the Materials Project"]}, "unpaired_electrons": {"+3": null, "+2": null, "+1": null, "-1": 0}, "capture_of_a_carrier": {"charge_before": 0, "captures": "electron", "zero_phonon_line_eV": 4.17, "relaxation_energy_eV": 1.68, "mean_phonon_energy_meV": 49, "huang_rhys_factor": 34.0, "classical_barrier_to_nonradiative_capture_eV": 0.93, "emission_peak_if_radiative_eV": 2.5, "emission_width_at_300_K_eV": 0.79}}, "structure": {"cell": {"a": 5.351, "c": 5.679}, "sites": [["Ba", "1a", 0, 0, 0], ["Ta", "2d", "1/3", "2/3", 0.5], ["O", "6k", 0.3953, 0, 0.303]], "relaxed_in": "r²SCAN", "starting_structure": "a calculated one from the Alexandria database"}, "ground_state": {"method": "r²SCAN", "program": "our DFT code", "energy_above_hull_meV_per_atom": 17, "magnetic_order": "none"}, "notes_on_the_results": {"notes": ["Aligned by the mean electrostatic potential, HSE06's valence-band top lies 0.71 eV below r²SCAN's, and its conduction-band bottom 0.39 eV above r²SCAN's, whose gap is 4.84 eV with the supercell's settings. These values leave out spin–orbit coupling, which narrows the ground state's gap by 0.05 eV. Unless it is said below, a deep level stays put while those edges move, so its depth changes by that edge's shift.", "The formation energies and levels are from single points in our DFT code with r²SCAN, at the same k-point, on the structures that VASP relaxed: the perfect cell's and the defect's at charges of +3, +2, +1, 0 and −1. The elements' energies are our DFT code's too, as the chemical potentials are. The structures, the spins, the orbitals that decide which states count and the relaxation that follows a capture are VASP's. So are r²SCAN's own gap and band edges above, and the energy by which the perfect crystal traps a carrier, which therefore compares only roughly with the energies here.", "A charge between +1 and −1 may be stable too.", "At a charge of −1, it has 2 Ta at 1.93 Å and 1 Ba at 2.70 Å, where O had 2 Ta at 1.99 Å and 1 Ba at 2.73 Å. At a charge of +1, it has 1 O at 1.61 Å and 2 Ta at 2.00 Å, where O had 2 Ta at 1.99 Å and 1 Ba at 2.73 Å (of which 1 Ba is now 3.29 Å away), and lies 0.6 Å off the site, and one O atom has moved 0.7 Å off its site. At a charge of +2, with one unpaired electron and 86% of the atoms' spin on one N and one O, it has 1 O at 1.41 Å and 2 Ta at 2.06 Å, where O had 2 Ta at 1.99 Å and 1 Ba at 2.73 Å (of which 1 Ba is now 3.54 Å away), and lies 0.7 Å off the site. At a charge of +3, it has 1 O at 1.25 Å and 2 Ta at 2.12 Å, where O had 2 Ta at 1.99 Å and 1 Ba at 2.73 Å (of which 1 Ba is now 4.49 Å away), and lies 1.7 Å off the site.", "At a charge of 0 the defect can capture an electron from the conduction-band bottom, which frees 4.17 eV. The atoms then move, by 7.0 amu^½ Å in mass-weighted distance, and give 1.68 eV to phonons, so the emission peaks at 2.50 eV. Of that relaxation, 0.40 eV is the correction for the cell's size, mostly for the ions' polarisation beyond it. The motion and its forces are only those within the cell. By the forces that set off that motion, the phonons' mean energy is 49 meV, and so the Huang–Rhys factor is 34. That makes the band 0.68 eV wide at half its height in the cold, and 0.79 eV at 300 K. The two states' parabolas cross 0.93 eV up, which is the classical barrier to capture without light. Any error in HSE06's gap passes into these energies. This capture is at the level (0/−1), 1.76 eV above the valence-band top and 4.17 eV below the conduction-band bottom. That isn't among the levels above, since the state at a charge of 0 didn't come out stable. In that state, with one unpaired electron and 63% of the atoms' spin on one N, it has 2 Ta at 2.02 Å, 1 O at 2.34 Å and 1 Ba at 2.85 Å, where O had 2 Ta at 1.99 Å, 1 O at 2.50 Å and 1 Ba at 2.73 Å, and lies 0.3 Å off the site. Stiff modes rule the phonons' mean energy, so the Huang–Rhys factor is a lower bound. The electron is taken from its band's edge, though by this method it first traps itself in this crystal, by 0.99 eV, which would lower the zero-phonon line by as much. In our tests in GaN, this method's emission peaks were 0.15 to 0.9 eV too low.", "N₂ and O₂ are taken as no richer than at 1000 K and 1 bar, and all else is at 0 K. With the Fermi level near enough to the valence-band top, or less than 1.39 eV below the conduction-band bottom, its energy is below zero, so it would form until it had pushed the Fermi level back.", "By this method, the last hole at a charge of +3 is bound hardly more deeply, if at all, than one that traps itself in the perfect crystal, which gains 0.75 eV with its self-interaction avoided. So it may belong or pass to the host, and that charge may not be stable. Only the nearest neighbours are listed, so longer bonds may be left out. In such a compound of Ta, HSE06's gap may be too wide as well as too narrow, and the levels' depths err with it. The edges' error also passes into the formation energies of charged states, and of those with a shallow or localised carrier.", "With two or more holes, this defect may have a lower structure than the search found, since the atoms around it can then bond or move in more ways than were tried. So the values that this is likeliest to change aren't given, and the others are for the structures that were found.", "The remaining notes are on the crystal's structure and ground state.", "The crystal lies 17 meV per atom above another structure of this formula, one built by analogy with a form of BaNb₂O₆, in space group Pbam."]}, "run_times": {"this_property": ["Our DFT code, r²SCAN single point (9 atoms, 81 k-points): 4 s on 4 vCPUs (AMD EPYC 9R45).", "Our DFT code, HSE06 single point with band energies (9 atoms, 4×4×4 k-mesh, bands at 5 k-points): 67 s on 16 vCPUs (Intel Xeon).", "Our DFT code, r²SCAN single point with band energies (9 atoms, 180 k-points, bands at 4 k-points): 8 s on 4 vCPUs (Intel Xeon 6975P-C).", "Our DFT code, r²SCAN DFPT Γ-point phonons, permittivity and Born charges with their ground state (9 atoms, 81 k-points, further k-points of its own for the field's response): 13 s on 16 vCPUs (AMD EPYC).", "pydefect, finite-size charge corrections, 19 runs: 2 to 4 s each on 4 vCPUs, summing to 58 s.", "Our DFT code, r²SCAN single point, 6 runs (72 atoms, 1 k-point): from 27 s (charged cell) to 4.4 min (spin-polarised) on 4 vCPUs (Intel Xeon), summing to 12 min.", "Its runs, timed or not, include those on the perfect crystal, and any on an element, but not those behind its hull of competing phases."]}}